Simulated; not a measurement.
{"formula": "MgSeO3", "space_group": "Pnma", "property": "point defect", "of": {"defect": "Sc on Mg's site"}, "method": {"name": "HSE06 supercell at one k-point, with the atoms held where r²SCAN left them after a search in PBEsol, and corrected for its size", "program": "VASP 6.6.1, with our DFT code for the band gap and the permittivities, and pydefect 0.10.1 for the correction"}, "notes": ["Charges from +1 to −1 were calculated, in a supercell of 80 atoms whose images lie 10.0 Å apart. There, at one mean-value k-point, away from Γ, VASP relaxed twelve defect structures with PBEsol, and then, with r²SCAN, the best at each charge that the defect held. A relaxation stops, often at its first step in the second functional, once it is predicted to gain under 4 meV more in the first or 8 meV in the second, and that gain is counted. One that runs out of steps may have up to 50 meV left. The size correction (after Kumagai and Oba) uses a static permittivity of 7.2 to 10.6 by axis.", "Where Sc has a partly filled d or f shell, its levels are less sure, since its structures and spins come from semilocal functionals, and a hybrid too can misplace such a shell.", "Only the nearest neighbours are listed, so longer bonds may be left out.", "The remaining notes are on the crystal's structure and ground state.", "A real form can lie above another if it is made at high pressure or temperature. DFT can also misrank two forms, as r²SCAN puts rutile above anatase, and hcp Co above bcc.", "The gap in r²SCAN is typically 20 to 30% too narrow, by our tests."], "caution": "Some of these results are doubtful; see the notes after them.", "values": {"host_band_gap_eV": 5.61, "stable_charges": [1, -1], "transition_levels": [{"charges": "+1/-1", "above_valence_band_eV": 3.53, "below_conduction_band_eV": 2.09}]}, "structure": {"cell": {"a": 5.933, "b": 7.663, "c": 5.004}, "sites": [["Mg", "4a", 0, 0, 0], ["Se", "4c", 0.0224, 0.25, 0.4819], ["O", "4c", 0.0691, 0.25, 0.8208], ["O", "8d", 0.1825, 0.0787, 0.3619]], "relaxed_in": "r²SCAN", "starting_structure": "a calculated one from the Materials Project"}, "ground_state": {"method": "r²SCAN", "program": "our DFT code", "energy_above_hull_meV_per_atom": 37, "magnetic_order": "none"}, "notes_on_the_results": {"notes": ["VASP then ran HSE06 on three of the defect's structures and on the perfect cell, with the atoms held. Those are the states that were stable in r²SCAN or might become so, with any other spin that lay lowest in PBEsol but that neither of the two could hold, and the hybrid hasn't tested any other charge. The valence-band top is the perfect cell's highest level, moved by r²SCAN's step from its k-point to the true top, and the gap of 5.6 eV is HSE06's by our DFT code.", "As the Fermi level rises through the gap, the defect's charge goes from +1 to −1. (+1/−1) lies 3.53 eV above the valence-band top and 2.09 eV below the conduction-band bottom. It takes more than one electron at once (negative U), and there the charge 0 lies 0.64 eV higher.", "Counting from the valence-band top, the study from r²SCAN's energies, in the same gap, has (+1/−1) at 3.44 eV.", "At a charge of +1, it has 6 O at 2.09 to 2.17 Å, where Mg had 6 O at 2.09 to 2.19 Å. At a charge of −1, it has 5 O at 1.92 to 2.33 Å, where Mg had 6 O at 2.09 to 2.19 Å (of which 1 O is now 2.39 Å away), and lies 0.3 Å off the site, and one O atom has moved 1.1 Å towards the defect's site.", "At a charge of −1, HSE06 leaves a force of 1.0 eV/Å, net of any in the perfect cell, on an atom, so that state might gain up to some tenths of an eV by relaxing.", "HSE06 often makes so wide a gap too narrow, by a few tenths of an eV or, in the widest, by over 2 eV, so levels may lie further from one edge or both than is given, and one just inside the true gap may be missed.", "The remaining notes are on the crystal's structure and ground state.", "The crystal lies 37 meV per atom above another structure of this formula, one built by analogy with a form of NiSeO₃, in space group C2/c."], "on_the_method": {"known_error": "Twenty donors' levels were 0.13 eV from measured ones on average, but the eight deeper than 0.1 eV were 0.3 off and the worst 1.2."}}, "run_times": {"this_property": ["Our DFT code, r²SCAN single point (20 atoms, 54 k-points): 10 s on 4 vCPUs (AMD EPYC).", "Our DFT code, HSE06 single point with band energies (20 atoms, 24 k-points, bands at 2 k-points): 53 s on 16 vCPUs (AMD EPYC).", "Our DFT code, r²SCAN single point with band energies (20 atoms, 96 k-points, bands at 4 k-points): 14 s on 4 vCPUs (AMD EPYC).", "Our DFT code, r²SCAN DFPT Γ-point phonons, permittivity and Born charges with their ground state (20 atoms, 54 k-points, further k-points of its own for the field's response): 34 s on 16 vCPUs (AMD EPYC).", "pydefect, finite-size charge corrections, 13 runs: 2 to 3 s each on 4 vCPUs, summing to 27 s.", "Its runs, timed or not, include those on the perfect crystal, and the semilocal search for the defect's structures."]}}